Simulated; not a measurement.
{"formula": "Sc3Zr4Al", "space_group": "Immm", "property": "plasma frequency and Fermi velocity", "method": {"name": "r²SCAN", "program": "The DFT code and BoltzTraP2 26.3.1", "known_error": "In our tests on 28 metals, its plasma frequencies missed the measured ones by 13% in the median and were mostly too high, most of all in the magnets Fe and FeSn, at 1.7 and 2.6 times the measured."}, "notes": ["BoltzTraP2 interpolated the bands from 4620 irreducible k-points. The sums over the Fermi surface are at 300 K, without spin–orbit coupling. The plasma frequency is Drude's, unscreened. All electrons are taken to have one mean free path λ, which isn't calculated. Correlations that make electrons heavier are left out."], "structure": {"cell": {"a": 3.388, "b": 5.007, "c": 21.564}, "sites": [["Sc", "2a", 0, 0, 0], ["Sc", "4j", 0.5, 0, 0.138], ["Zr", "4i", 0, 0, 0.2668], ["Zr", "4j", 0.5, 0, 0.394], ["Al", "2c", 0.5, 0.5, 0]], "relaxed_in": "r²SCAN", "starting_structure": "a calculated one from the Alexandria database"}, "values": {"plasma_frequency_eV": 2.86, "rms_fermi_velocity_1e5_m_per_s": 3.01, "resistivity_times_mean_free_path_1e-16_ohm_m2": 19.5, "lowest_plasma_frequency_eV": 2.06, "highest_plasma_frequency_eV": 3.91, "resistivity_times_mean_free_path_along_best_axis_1e-16_ohm_m2": 11.2, "resistivity_times_mean_free_path_along_worst_axis_1e-16_ohm_m2": 34.0}, "ground_state": {"method": "r²SCAN", "program": "dft", "energy_above_hull_meV_per_atom": 67, "magnetic_order": "none"}, "notes_on_the_results": {"notes": ["The plasma frequency is 3.91 eV along a, 2.24 along b and 2.06 along c, with a root mean square of 2.86. On their own k-mesh, these sums have 0.79 states per eV and atom at the Fermi level.", "The resistivity times λ is 11.2 × 10⁻¹⁶ Ω m² along a, 28.5 along b and 34.0 along c, with a harmonic mean of 19.5."]}, "run_times": {"this_property": ["r²SCAN single point with band energies (8 atoms, 336 k-points, bands at 80 k-points): 20 s on 4 vCPUs (AMD EPYC).", "r²SCAN single point with band energies, 10 runs (8 atoms, 336 k-points): from 10 s (bands at 229 k-points) to 27 s (bands at 1,540 k-points) on 16 vCPUs (AMD EPYC), summing to 3.3 min.", "BoltzTraP2, band interpolation and Boltzmann transport, 4 runs (8 atoms, 10 bands): from 3 s (80 irreducible k-points) to 11 s (1,449 irreducible k-points) on 4 vCPUs (AMD EPYC), summing to 22 s.", "BoltzTraP2, band interpolation and Boltzmann transport (8 atoms, 10 bands, 4,620 irreducible k-points): 77 s on 32 vCPUs (AMD EPYC).", "Together these used 96 vCPU-minutes."]}}